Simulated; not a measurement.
{"formula": "Mg4SnN4", "space_group": "P-1", "property": "relaxed structure and formation energy", "method": {"name": "r²SCAN", "program": "dft", "known_error": "On compounds other than oxides and halides in our tests, it missed measured formation enthalpies by 0.06 eV per atom and volumes by 1.6% on average. Its competing phases and elements may have used one too. Put on one zero, their energies agreed within 0.13 meV per atom in nine of ten, but about one magnetic run in fifty ended in another state."}, "notes": ["A learned potential took the relaxation's first steps, and DFT finished it. No distortion of lower symmetry was looked for, except any that an order of spins or orbitals brings, so the crystal may be unstable against one.", "The values with spin–orbit coupling rest on a further run, with no atom moved. All the others leave it out.", "The hull is built from a list of measured and predicted phases of these elements, in the same method. Most of those were relaxed by a learned potential and then loosely by DFT, which in a few left the potential's cell as it was.", "A label such as Mg1 counts that element's sites, in the structure's order.", "The formation energy is relative to hcp Mg, grey Sn and N₂ molecules.", "Our list of phases has no other structure of this formula, so none was compared.", "The relaxed crystal is itself among the listed phases, one from the Materials Project.", "The gap in r²SCAN is typically 20 to 30% too narrow, by our tests."], "structure": {"cell": {"a": 5.537, "b": 5.578, "c": 8.358, "alpha": 70.9, "beta": 83.19, "gamma": 68.42}, "sites": [["Mg", "2i", 0.2235, 0.3318, 0.2826], ["Mg", "2i", 0.2361, 0.5594, 0.9271], ["Mg", "2i", 0.2396, 0.989, 0.0808], ["Mg", "2i", 0.2525, 0.7436, 0.5012], ["Sn", "2i", 0.229, 0.1166, 0.7173], ["N", "2i", 0.0024, 0.0922, 0.3038], ["N", "2i", 0.0074, 0.3116, 0.8849], ["N", "2i", 0.3457, 0.3399, 0.5016], ["N", "2i", 0.4973, 0.8, 0.8975]], "relaxed_in": "r²SCAN", "before_relaxation": {"source": "a calculated one from the Alexandria database", "space_group": "P-1", "cell": {"a": 5.586, "b": 5.629, "c": 8.434, "alpha": 70.96, "beta": 83.11, "gamma": 68.46}, "sites": [["Mg", "2i", 0.2238, 0.3322, 0.2826], ["Mg", "2i", 0.2361, 0.5601, 0.9266], ["Mg", "2i", 0.24, 0.9899, 0.0806], ["Mg", "2i", 0.2518, 0.7442, 0.5012], ["Sn", "2i", 0.2292, 0.1173, 0.7168], ["N", "2i", 0.004, 0.0906, 0.3039], ["N", "2i", 0.0093, 0.3134, 0.8846], ["N", "2i", 0.3465, 0.3408, 0.5012], ["N", "2i", 0.4965, 0.7994, 0.8976]]}}, "values": {"formation_energy_eV_per_atom": -0.673, "energy_above_hull_meV_per_atom": 61, "cohesive_energy_eV_per_atom": 3.92, "band_gap_eV": 1.17, "gap_is_direct": true, "least_direct_gap_eV": 1.17, "density_g_per_cm3": 3.98, "volume_Å3_per_atom": 12.6, "magnetic_order": "none", "formation_energy_with_spin_orbit_eV_per_atom": -0.672, "band_gap_with_spin_orbit_eV": 1.17, "least_direct_gap_with_spin_orbit_eV": 1.17, "dimensions_of_bonding": 3, "is_polar": false, "nearest_neighbours_Å": {"Sn–N": 2.02, "Mg–N": 2.05}, "neighbours": {"Mg1": "4 N at 2.05 to 2.13 Å [MgN₄ tetrahedron, angles 97 to 120°]", "Mg2 and Mg3": "5 N at 2.08 to 2.46 Å [MgN₅ square pyramid]", "Mg4": "4 N at 2.10 to 2.23 Å [MgN₄, with angles of 86 to 123°]", "Sn": "4 N at 2.02 to 2.11 Å [SnN₄ tetrahedron, angles 96 to 122°]", "N1, N2 and N4": "1 Sn at 2.06 to 2.11 Å and 5 Mg at 2.07 to 2.46 Å", "N3": "1 Sn at 2.02 Å and 3 Mg (1 at 2.05, 1 at 2.10 and 1 at 2.12 Å)"}, "shortest_distances_of_other_pairs_Å": {"Mg–Mg": 2.83, "Mg–Sn": 2.89}, "lowest_mixture_of_other_formulas": [{"formula": "Mg3N2", "space_group": "Ia-3", "share_of_atoms": 0.556, "formation_energy_eV_per_atom": -0.922, "structure_is_from": "the Materials Project"}, {"formula": "MgSnN2", "space_group": "Pna2_1", "share_of_atoms": 0.444, "formation_energy_eV_per_atom": -0.501, "structure_is_from": "the Materials Project"}], "energy_above_that_mixture_meV_per_atom": 61}, "notes_on_the_results": {"notes": ["Through its 4 to 5 N, each Mg shares edges with 2 to 7 Mg and 0 to 2 Sn, and corners with 6 to 8 Mg (Mg–N–Mg 92 to 174°) and 1 to 4 Sn. Through its 4 N, Sn shares edges with 3 Mg, and corners with 12 Mg.", "No moments survive from a start with parallel spins.", "The band gap is direct, at Γ."]}, "run_times": {"relaxation_and_ground_state": ["The learned potential PET-MAD, first guess at the structure, which DFT may not use (18 atoms): 10 s on 4 vCPUs (AMD EPYC).", "r²SCAN single point, 2 runs (18 atoms): 9 s (48 k-points, spin-polarised) and 13 s (196 k-points) on 16 vCPUs (AMD EPYC).", "r²SCAN single point (18 atoms, 32 k-points): 10 s on 4 vCPUs (AMD EPYC).", "r²SCAN relaxation (18 atoms, 48 k-points, 5 steps): 10 s on 16 vCPUs (AMD EPYC).", "r²SCAN single point with band energies (18 atoms, 48 k-points, bands at 189 k-points): 22 s on 16 vCPUs (AMD EPYC).", "r²SCAN single point with band energies (18 atoms, 48 k-points, bands at 7 k-points): 11 s on 4 vCPUs (AMD EPYC).", "r²SCAN+SOC single point with band energies (18 atoms, 32 k-points, bands at 13 k-points): 15 s on 16 vCPUs (AMD EPYC).", "Together these used 20 vCPU-minutes."]}}